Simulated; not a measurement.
{"formula": "ZrCl3", "space_group": "P6_3/mcm", "property": "relaxed structure and ground state", "method": {"name": "revPBE", "program": "dft", "in_general": "The crystal is relaxed with density functional theory in a plane-wave PAW code, using revPBE, a GGA functional, with spin. DFT starts from a learned potential's guess (PET-MAD or PET-OMat) where that lies near the starting structure, and from the starting structure too where the guess goes far. A few collinear magnetic orders are tried wherever a moment survives, and the relaxation keeps the starting symmetry unless such an order lowers it. All this is at 0 K, for perfectly ordered crystals, without zero-point energy, spin–orbit coupling, a Hubbard U or long-range dispersion forces.", "caveats": ["This is the usual hexagonal ZrCl₃. We have no sound measured structure of a monoclinic one."]}, "caution": "Some of these results are doubtful; see the notes after them.", "structure": {"cell": {"a": 8.39, "c": 6.118}, "sites": [["Zr", "2b", 0, 0, 0], ["Cl", "6g", 0.2462, 0, 0.25]], "relaxed_in": "revPBE", "starting_structure": "a calculated one from the Materials Project", "before_relaxation": {"space_group": "P6_3/mcm", "cell": {"a": 6.536, "c": 6.049}, "sites": [["Zr", "2b", 0, 0, 0], ["Cl", "6g", 0.3141, 0, 0.25]]}}, "values": {"volume_Å3_per_atom": 46.62, "density_g_per_cm3": 1.76, "formation_energy_eV_per_atom": -1.761, "band_gap_eV": 0.0, "magnetic_order": "none"}, "notes_on_the_results": {"notes": ["Relaxed ZrCl₃: space group P6_3/mcm, 8 atoms in the primitive cell, 46.62 Å³ per atom, 1.76 g/cm³", "Neighbours: Zr has 6 Cl at 2.57 Å and 2 Zr at 3.06 Å [ZrCl₆ octahedron]. Cl has 2 Zr at 2.57 Å (73° apart).", "The strongest bonds, judged by their lengths, form chains, and the shortest contact between those is Cl–Cl at 5.24 Å.", "DFT ends in this structure from a learned potential's guess, which lay near the starting structure.", "Formation energy: −1.761 eV per atom, from hcp Zr (space group P6_3/mmc) and Cl₂ molecules.", "Magnetism: no moments. No lower state came from starting with parallel or opposed spins. Pairing the atoms along its chains wasn't tried, and may give a lower state.", "Band gap (revPBE): none, or under 0.05 eV, as the valence and conduction bands touch or nearly do. The density of states at the Fermi level, averaged over about 0.1 eV, is 0.22 per eV per atom."], "on_the_method": {"caveats": ["Its layers, chains or molecules are all but unbound in this functional, so its volume probably depends on where the relaxation stopped."]}}, "run_times": {"this_calculation": ["revPBE single point, 11 runs: from 23 s (8 atoms, 768 k-points, light settings) to 5.2 min (16 atoms, 400 k-points, spin-polarised, light settings) on 4 vCPUs (Intel Xeon), summing to 19 min.", "revPBE relaxation, 3 runs (8 atoms): from 37 s (1,200 k-points, 2 steps) to 7.1 min (1,728 k-points, 17 steps) on 4 vCPUs (Intel Xeon), summing to 9.1 min.", "revPBE single point with band energies, 2 runs (8 atoms, 1,225 k-points): 57 s (bands at 298 k-points) and 71 s (bands at 12 k-points) on 4 vCPUs (Intel Xeon).", "Together these used 2.0 vCPU-hours."]}}